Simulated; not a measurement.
{"property": "how strain changes a hop's barrier", "host": "orthorhombic NiSi", "formula": "NiSi", "defect": "W on a site of Ni paired with a vacancy of Ni", "symbol": "W_Ni–v_Ni", "method": "Plane-wave PAW DFT, in a supercell of 96 sites with 4×4×4 k-points, Methfessel–Paxton smearing of 0.2 eV and the defect's own symmetry, at 0 K and without vibrations, dispersion or spin–orbit coupling. The starts are the lowest form and the highest saddle of the lowest path for long-range travel that a search with elastic bands had found in r²SCAN, without strain and with an older build. That path keeps the vacancy within 4.3 Å of the guest. PBEsol relaxed the atoms to 0.005 eV/Å without strain, and to 0.01 at each strain of the series. The saddle, to twice those forces, came from a minimum-mode search on 2×2×2 k-points that tested its curvature and order once but not its ends, and was mostly followed by relaxations across that mode and our own Newton steps along it. r²SCAN and RPBE each moved the atoms again, without strain. Each method has its own lattice and elastic constants, and its cutoff's middle is 390 eV in PBEsol, 570 eV in r²SCAN and 390 eV in RPBE. Each relaxed cell was searched for lower electronic states of that symmetry. A strained one starts from the unstrained structure and magnetic order, so another form may come lower under strain. Dipoles come from the stress less the perfect supercell's, averaged over the defect's own symmetry.", "known_error": "This kind missed its check against measurements. The main methods missed five measured migration volumes, all small and four of them in metals, by 93% of their mean size on average, and one in its sign. PBEsol came within 15% on average of ten activation volumes of diffusion in Cu, Ag, Au and Al, but those are mostly the vacancy's formation. Five interstitials' anisotropies at rest in bcc metals came within 4% on average, though four were measured only as one range. No compound or saddle's anisotropy was checked. The k-mesh suits the barrier and the migration volume, in which its error mostly cancels, but is coarse for each state's own relaxation volume and dipole. ", "definitions": "Strain and stress are positive in tension. The conventional cell's a lies along x and its b in the plane of x and y, and tensors are listed as xx, yy, zz, yz, xz and xy. The elastic dipole is minus the formation energy's slope in the strain, with the atoms' chemical potentials fixed. The relaxation volume is that energy's slope in the pressure, where 1 Å³ is 6.24 meV/GPa. It's the crystal's change of volume at a fixed number of sites. An atom's listed neighbours are only its nearest, and may leave out bonds that are over about a tenth longer. So these volumes and the series leave out the new site that a vacancy's atom may take elsewhere, which its formation volume and enthalpy would include. The barrier is the saddle's energy over the lowest form's, which needn't lie beside it, and leaves out the defect's formation. The migration dipole is the saddle's less the mean over the lowest form's orientations, and a positive migration volume means that pressure raises the barrier. Under biaxial strain the crystal is a film on the named plane with a free face, and under uniaxial stress a bar along the named direction with free sides, both by linear elasticity.", "notes": ["In this host the slopes under biaxial strain or uniaxial stress depend on the k-mesh, and are rough. In four repeats on a finer k-mesh in this host, a slope under biaxial strain or uniaxial stress moved by 12 to 43% of its record's largest.", "Another saddle on the path lay within 0.15 eV of this one, and could become the highest under strain.", "Another form lay within 0.15 eV of the lowest, and could fall below it under strain.", "Without strain, one such path runs only along one line, or any equivalent one, and the search found none as low that spreads further."], "host_crystal": {"space_group": "Pnma", "a_b_c_Å": {"PBEsol": [5.099, 3.359, 5.511], "r²SCAN": [5.111, 3.345, 5.568], "RPBE": [5.213, 3.378, 5.667]}, "volume_per_atom_Å3": {"PBEsol": 11.8, "r²SCAN": 11.9, "RPBE": 12.48}, "bulk_modulus_GPa": {"PBEsol": 182, "r²SCAN": 179, "RPBE": 156}, "elastic_constants_in_PBEsol_GPa": {"C11": 294, "C12": 178, "C13": 100, "C22": 244, "C23": 165, "C33": 246, "C44": 119, "C55": 142, "C66": 141}}, "lowest_form": {"structure_in_PBEsol": {"point_group_within_0.04_Å": "1", "in_words": "One W has 6 Si at 2.37 to 2.51 Å, and lies 0.20 Å from a site of Ni, which in the perfect crystal has 6 neighbours at a mean 2.33 Å. A site of Ni, which in the perfect crystal has 6 neighbours at a mean 2.33 Å, is empty, with 6 Si at 2.06 to 2.36 Å from its middle.", "nearest_atoms_Å": ["W -1.20 -0.82 1.29", "Si 2.71 0.84 -2.67", "Si 0.43 0.94 0.69", "Si 2.16 -0.77 -0.14", "Si 2.16 2.41 -0.12", "Si -0.39 -0.83 -1.71", "Si -3.07 -0.86 -0.16", "Si -0.37 2.51 -1.85", "Si 0.42 -2.63 0.91", "Si -2.26 0.80 2.80", "Si -2.25 -2.50 2.77", "Si -0.40 -0.84 3.66"]}, "Bader_charges_and_volumes_in_PBEsol": "W +0.08 e and 15.5 Å³; the perfect host's Ni -0.57 e and 12.2 Å³; the perfect host's Si +0.57 e and 11.4 Å³", "elastic_dipole_eV": {"PBEsol": [5.8, 1.0, 5.7, -0.2, 1.6, 0.1], "r²SCAN": [6.0, 1.0, 7.2, -0.2, 1.7, -0.1], "RPBE": [4.6, -0.5, 5.7, -0.3, 1.3, 0.0]}, "relaxation_volume_Å3": {"PBEsol": 4.4, "r²SCAN": 4.9, "RPBE": 4.0}}, "saddle": {"structure_in_PBEsol": {"point_group_within_0.04_Å": "-1", "in_words": "One W lies between the sites, with 2 Si at 2.35 Å and 2 Si at 2.56 Å. A site of Ni, which in the perfect crystal has 6 neighbours at a mean 2.33 Å, is empty, with 4 Si at 2.14 to 2.30 Å and 2 Si at 2.65 to 2.75 Å from its middle. A site of Ni, which in the perfect crystal has 6 neighbours at a mean 2.33 Å, is empty, with 4 Si at 2.14 to 2.30 Å and 2 Si at 2.64 to 2.76 Å from its middle. The host's other largest moves are Si by 0.45 Å and Si by 0.45 Å.", "nearest_atoms_Å": ["W -0.01 0.00 0.01", "Si 0.88 2.39 -2.17", "Si -0.89 -2.39 2.19", "Si 1.50 -2.40 0.43", "Si -1.51 2.40 -0.42", "Si 0.89 -0.82 3.11", "Si -0.91 0.82 -3.10", "Si 0.92 -0.87 -2.22", "Si -0.93 0.87 2.23", "Si -1.99 -1.08 -0.64", "Si 1.98 1.08 0.65"]}, "Bader_charges_and_volumes_in_PBEsol": "W +0.14 e and 17.3 Å³", "elastic_dipole_eV": {"PBEsol": [6.7, 6.9, -6.1, 11.1, 3.5, 7.1], "r²SCAN": [6.9, 8.1, -5.5, 10.6, 3.1, 7.2], "RPBE": [5.4, 6.3, -5.4, 9.4, 3.3, 6.6]}, "relaxation_volume_Å3": {"PBEsol": 0.4, "r²SCAN": 1.4, "RPBE": 0.9}}, "hop": {"largest_moves_between_its_ends": "W by (-0.1, 1.6, -1.7) Å", "barrier_eV": {"PBEsol": 1.87, "r²SCAN": 2.18, "RPBE": 2.02}, "migration_dipole_eV": {"PBEsol": [0.8, 5.9, -11.8, 11.1, 3.5, 7.1], "r²SCAN": [0.8, 7.1, -12.7, 10.6, 3.1, 7.2], "RPBE": [0.8, 6.8, -11.1, 9.4, 3.3, 6.6]}, "migration_volume_Å3": {"PBEsol": -4.0, "r²SCAN": -3.5, "RPBE": -3.2}, "slopes_of_the_barrier": {"meV_per_%_of_biaxial_strain": {"(0 0 1)": {"PBEsol": -194, "r²SCAN": -205, "RPBE": -186}}, "meV_per_%_of_strain_under_uniaxial_stress": {"[1 0 0]": {"PBEsol": 59, "r²SCAN": 59, "RPBE": 66}}}, "classical_rates_with_an_assumed_prefactor_of_1e13_per_s": {"at_400_°C": {"log10_of_hops_per_s": {"PBEsol": -1.0, "r²SCAN": -3.3, "RPBE": -2.1}, "factor_at_1_GPa_of_pressure": {"PBEsol": 1.5, "r²SCAN": 1.5, "RPBE": 1.4}, "range_of_the_methods_in_decades": 2.3}}}, "agreement_of_the_methods": "Each of the defect's volumes and slopes has 3 methods. Of the 5 that aren't close to zero, they agree on every sign, and their range is a median 17% of the largest size.", "series_in_PBEsol": {"hydrostatic_pressure": {"volume_change_%": [-1.5, 0.0, 1.5], "pressure_GPa": [2.82, 0.0, -2.63], "lowest_form": {"mean_distance_from_W_to_its_6_nearest_Si_Å": [2.448, 2.456, 2.464], "mean_distance_from_an_empty_site_of_Ni_to_its_neighbours_Å": [2.192, 2.209, 2.227]}, "saddle": {"mean_distance_from_W_to_its_4_nearest_Si_Å": [2.445, 2.456, 2.467], "mean_distance_from_an_empty_site_of_Ni_to_its_neighbours_Å": [2.371, 2.385, 2.398]}, "barrier_eV": [1.802, 1.872, 1.939]}, "biaxial_strain_on_(0 0 1)": {"strain_%": [-2.0, -1.0, 0.0, 1.0, 2.0], "stress_GPa": [-6.68, -3.2, 0.0, 2.91, 5.59], "volume_change_per_unit_strain": 0.92, "lowest_form": {"mean_distance_from_W_to_its_6_nearest_Si_Å": [2.439, 2.447, 2.456, 2.465, 2.474], "mean_distance_from_an_empty_site_of_Ni_to_its_neighbours_Å": [2.173, 2.192, 2.209, 2.225, 2.239]}, "saddle": {"mean_distance_from_W_to_its_4_nearest_Si_Å": [2.457, 2.456, 2.456, 2.457, 2.458], "mean_distance_from_an_empty_site_of_Ni_to_its_neighbours_Å": [2.365, 2.375, 2.385, 2.394, 2.402]}, "barrier_eV": [2.261, 2.069, 1.872, 1.686, 1.522]}, "uniaxial_stress_along_[1 0 0]": {"strain_%": [-1.0, 0.0, 1.0], "stress_GPa": [-1.74, 0.0, 1.46], "volume_change_per_unit_strain": 0.32, "lowest_form": {"mean_distance_from_W_to_its_6_nearest_Si_Å": [2.457, 2.456, 2.456], "mean_distance_from_an_empty_site_of_Ni_to_its_neighbours_Å": [2.207, 2.209, 2.212]}, "saddle": {"mean_distance_from_W_to_its_4_nearest_Si_Å": [2.451, 2.456, 2.461], "mean_distance_from_an_empty_site_of_Ni_to_its_neighbours_Å": [2.386, 2.385, 2.384]}, "barrier_eV": [1.814, 1.872, 1.929]}}, "run_times": ["PBEsol relaxation and search for lower states of the perfect supercell, in the DFT code (96 atoms): 40 s on 32 vCPUs (AMD EPYC).", "PBEsol relaxation and search for lower states, in the DFT code (95 atoms): 560 s on 32 vCPUs (Intel Xeon).", "PBEsol relaxations and searches for lower states under strain of the perfect supercell, in the DFT code, 3 runs (96 atoms): 86 to 167 s each on 32 vCPUs (AMD EPYC).", "PBEsol relaxations and searches for lower states under strain, in the DFT code, 3 runs (95 atoms): 517 to 1,261 s each on 32 vCPUs (AMD EPYC, Intel Xeon).", "PBEsol saddle search, in the DFT code (95 atoms): 175 s on 32 vCPUs (Intel Xeon).", "PBEsol saddle search and search for lower states, in the DFT code (95 atoms): 260 s on 32 vCPUs (Intel Xeon).", "PBEsol saddle searches and searches for lower states under strain, in the DFT code, 3 runs (95 atoms): 355 to 1,623 s each on 32 vCPUs (AMD EPYC, Intel Xeon).", "r²SCAN relaxation and search for lower states of the perfect supercell, in the DFT code (96 atoms): 93 s on 32 vCPUs (AMD EPYC).", "r²SCAN relaxation and search for lower states, in the DFT code (95 atoms): 365 s on 32 vCPUs (AMD EPYC).", "r²SCAN saddle search and search for lower states, in the DFT code (95 atoms): 925 s on 32 vCPUs (AMD EPYC).", "RPBE relaxation and search for lower states of the perfect supercell, in the DFT code (96 atoms): 44 s on 32 vCPUs (AMD EPYC).", "RPBE relaxation and search for lower states, in the DFT code (95 atoms): 274 s on 32 vCPUs (Intel Xeon).", "RPBE saddle search and search for lower states, in the DFT code (95 atoms): 217 s on 32 vCPUs (AMD EPYC)."]}